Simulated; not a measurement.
{"formula": "Hf2Au", "space_group": "I4/mmm", "property": "relaxed structure and ground state", "method": {"name": "PBEsol", "program": "dft", "in_general": "The crystal is relaxed with density functional theory in a plane-wave PAW code, using PBEsol, a GGA functional, with spin. DFT starts from a learned potential's guess (PET-MAD or PET-OMat) where that lies near the starting structure, and from the starting structure too where the guess goes far. A few collinear magnetic orders are tried wherever a moment survives, and the relaxation keeps the starting symmetry unless such an order lowers it. All this is at 0 K, for perfectly ordered crystals, without zero-point energy, spin–orbit coupling, a Hubbard U or long-range dispersion forces."}, "structure": {"cell": {"a": 3.209, "c": 11.556}, "sites": [["Hf", "4e", 0, 0, 0.338], ["Au", "2a", 0, 0, 0]], "relaxed_in": "PBEsol", "starting_structure": "a measured one from the Crystallography Open Database", "before_relaxation": {"space_group": "I4/mmm", "cell": {"a": 3.231, "c": 11.606}, "sites": [["Hf", "4e", 0, 0, 0.34], ["Au", "2a", 0, 0, 0]]}}, "values": {"volume_Å3_per_atom": 19.83, "density_g_per_cm3": 15.46, "formation_energy_eV_per_atom": -0.449, "band_gap_eV": 0.0, "magnetic_order": "none"}, "measured": ["Measured at an unlisted temperature: a = 3.231 Å and c = 11.606 Å (Transactions of the Metallurgical Society of AIME 224, 195, 1962; COD 1510176). The relaxed volume is 1.8% smaller. In the measured cell, the relaxed fractional coordinates put every atom within 0.03 Å of its measured place."], "notes_on_the_results": {"notes": ["Relaxed Hf₂Au: space group I4/mmm, 3 atoms in the primitive cell, 19.83 Å³ per atom, 15.46 g/cm³", "Neighbours: Hf has 4 Au at 2.94 Å and 9 Hf (4 at 3.05, 4 at 3.21 and 1 at 3.74 Å). Au has 8 Hf at 2.94 Å and 4 Au at 3.21 Å [cuboctahedron].", "Formation energy: −0.449 eV per atom, from hcp Hf (space group P6_3/mmc) and fcc Au (space group Fm-3m).", "Magnetism: no moments. No lower state came from starting with parallel spins.", "Band gap (PBEsol): none, so it is a metal. The density of states at the Fermi level, averaged over about 0.1 eV, is 0.38 per eV per atom."]}, "run_times": {"this_calculation": ["PBEsol single point, 4 runs (3 atoms): from 4 s to 6 s (both of those: 512 k-points, spin-polarised, light settings) on 4 vCPUs (AMD EPYC), summing to 19 s.", "PBEsol relaxation, 2 runs (3 atoms, 4 steps): 7 s (800 k-points) and 14 s (3,888 k-points) on 4 vCPUs (AMD EPYC).", "PBEsol single point with band energies (3 atoms, 800 k-points, bands at 278 k-points): 9 s on 4 vCPUs (AMD EPYC).", "Together these used 3.3 vCPU-minutes."]}}